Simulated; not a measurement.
{"formula": "(NHXeSF5)(AsF6)", "space_group": "P-1", "property": "relaxed structure and formation energy", "method": {"name": "r²SCAN+rVV10", "program": "dft", "known_error": "On molecular and organic crystals with hydrogen in our tests, none with a Hubbard U, it put 14 formation energies 0.1 eV per atom below their measured enthalpies, and made volumes 5% too small, on average. Its competing phases and elements may have used any of our builds. Put on one zero, their energies agreed within 0.13 meV per atom in nine of ten, but about one magnetic run in fifty ended in another state."}, "notes": ["The values with spin–orbit coupling rest on a further run, with no atom moved. All the others leave it out.", "The hull is built from a list of measured and predicted phases of these elements, in the same method. Most of those were relaxed by a learned potential and then loosely by DFT, which in a few left the potential's cell as it was.", "The cohesive energy is relative to free atoms, and not to free molecules.", "A label such as F1 counts that element's sites, in the structure's order.", "Our list of phases has no other structure of this formula, so none was compared.", "In a crystal of molecules, the gap in r²SCAN+rVV10 was typically 35 to 45% narrower than by G₀W₀ in our tests."], "structure": {"cell": {"a": 5.26, "b": 6.991, "c": 11.558, "alpha": 87.66, "beta": 83.33, "gamma": 86.41}, "sites": [["As", "2i", 0.1186, 0.2359, 0.3336], ["N", "2i", 0.4763, 0.3411, 0.7896], ["H", "2i", 0.4435, 0.488, 0.7855], ["Xe", "2i", 0.3903, 0.2649, 0.6275], ["S", "2i", 0.2728, 0.254, 0.9091], ["F", "2i", 0.0171, 0.3096, 0.851], ["F", "2i", 0.1137, 0.002, 0.2922], ["F", "2i", 0.0953, 0.809, 0.5442], ["F", "2i", 0.1303, 0.6891, 0.7458], ["F", "2i", 0.1036, 0.1781, 0.0203], ["F", "2i", 0.1416, 0.4682, 0.3791], ["F", "2i", 0.2604, 0.4612, 0.9621], ["F", "2i", 0.2894, 0.0488, 0.8556], ["F", "2i", 0.3741, 0.1637, 0.4184], ["F", "2i", 0.3457, 0.2812, 0.2163], ["F", "2i", 0.4787, 0.8014, 0.0293]], "relaxed_in": "r²SCAN+rVV10", "before_relaxation": {"source": "a measured one from the Crystallography Open Database", "space_group": "P-1", "cell": {"a": 5.325, "b": 7.1, "c": 11.877, "alpha": 87.55, "beta": 83.4, "gamma": 86.28}, "sites": [["As", "2i", 0.1179, 0.2393, 0.3387], ["N", "2i", 0.4737, 0.3396, 0.7902], ["H", "2i", 0.456, 0.45, 0.79], ["Xe", "2i", 0.3881, 0.2596, 0.6342], ["S", "2i", 0.2781, 0.2535, 0.9083], ["F", "2i", 0.0252, 0.3031, 0.853], ["F", "2i", 0.1005, 0.012, 0.2982], ["F", "2i", 0.107, 0.7952, 0.5485], ["F", "2i", 0.1111, 0.6783, 0.7446], ["F", "2i", 0.1174, 0.1788, 0.0171], ["F", "2i", 0.1489, 0.4656, 0.3823], ["F", "2i", 0.2612, 0.4572, 0.958], ["F", "2i", 0.2982, 0.0516, 0.8577], ["F", "2i", 0.3505, 0.1591, 0.4262], ["F", "2i", 0.3528, 0.2752, 0.2292], ["F", "2i", 0.4754, 0.7949, 0.0335]]}}, "values": {"formation_energy_eV_per_atom": -1.589, "energy_above_hull_meV_per_atom": 211, "cohesive_energy_eV_per_atom": 3.03, "band_gap_eV": 3.11, "gap_is_direct": true, "least_direct_gap_eV": 3.11, "density_g_per_cm3": 3.65, "volume_Å3_per_atom": 13.16, "magnetic_order": "none", "formation_energy_with_spin_orbit_eV_per_atom": -1.592, "band_gap_with_spin_orbit_eV": 3.1, "least_direct_gap_with_spin_orbit_eV": 3.1, "dimensions_of_bonding": 0, "is_polar": false, "nearest_neighbours_Å": {"N–H": 1.03, "S–F": 1.57, "As–F": 1.72, "N–Xe": 2.07}, "neighbours": {"As": "6 F at 1.72 to 1.79 Å [AsF₆ octahedron]", "N": "1 H at 1.03 Å, 1 S at 1.76 Å and 1 Xe at 2.07 Å (S–N–Xe 115°)", "H": "1 N at 1.03 Å, facing 1 F at 2.01 Å (N–H···F 137°)", "Xe": "1 N at 2.07 Å", "S": "5 F (1 at 1.57, 2 at 1.58 and 2 at 1.59 Å) and 1 N at 1.76 Å", "F1, F5, F7, F8 and F11": "1 S at 1.57 to 1.59 Å", "F2, F3, F4, F6, F9 and F10": "1 As at 1.72 to 1.79 Å"}, "lowest_mixture_of_other_formulas": [{"formula": "(SF3)(AsF6)", "space_group": "P2_1/c", "share_of_atoms": 0.344, "formation_energy_eV_per_atom": -2.105, "structure_is_by_analogy": true}, {"formula": "SF6", "space_group": "C2/m", "share_of_atoms": 0.219, "formation_energy_eV_per_atom": -1.961, "structure_is_from": "the Materials Project"}, {"formula": "AsHF6", "space_group": "P-1", "share_of_atoms": 0.208, "formation_energy_eV_per_atom": -2.113, "structure_is_from": "Alexandria"}, {"formula": "AsH7F12", "space_group": "C2", "share_of_atoms": 0.104, "formation_energy_eV_per_atom": -1.86, "structure_is_by_analogy": true}, {"formula": "N2", "space_group": "P4_2/mnm", "share_of_atoms": 0.062, "formation_energy_eV_per_atom": -0.047, "structure_is_from": "the Materials Project"}, {"formula": "Xe", "space_group": "P6_3/mmc", "share_of_atoms": 0.062, "formation_energy_eV_per_atom": -0.171, "structure_is_from": "the Materials Project"}], "energy_above_that_mixture_meV_per_atom": 211}, "measured": ["Measured at 100 K: a = 5.325 Å, b = 7.100 Å, c = 11.877 Å, α = 87.55°, β = 83.40° and γ = 86.28° (Inorganic Chemistry, 2008; COD 4304542). The relaxed volume is 5.3% smaller. In the measured cell, the relaxed fractional coordinates put every atom but H within 0.17 Å of its measured place, and every H within 0.28 Å. A measured place of H is often rough, above all where it was found with X-rays, which hardly see H and put it too near the atom that it is bonded to."], "notes_on_the_results": {"notes": ["DFT reaches this structure both by itself and after a learned potential has taken the relaxation's first steps. No distortion of lower symmetry was looked for, except any that an order of spins or orbitals brings, so the crystal may be unstable against one.", "Its volume ends 5% smaller than in the measured structure from which it began. The calculation leaves out thermal and zero-point expansion.", "The strongest bonds, judged by their lengths, form separate NHXeSF₅ and AsF₆ groups, and the shortest contact between those is H–F at 2.01 Å. Between atoms other than H it is Xe–F at 2.56 Å.", "The formation energy is relative to grey As, N₂ molecules, H₂ molecules, Xe atoms, orthorhombic S₈ and F₂ molecules.", "The relaxed crystal is itself among the listed phases, and the Materials Project or the COD lists a sample in its space group.", "No moments survive from a start with parallel spins.", "The band gap is direct, at the zone-boundary point k = (0, 0, 0.5). Here k is in the reciprocal axes of the conventional cell."]}, "run_times": {"relaxation_and_ground_state": ["The learned potential PET-MAD, first guess at the structure, which DFT may not use (32 atoms): 29 s on 4 vCPUs (AMD EPYC).", "r²SCAN+rVV10 single point, 3 runs (32 atoms): from 4 s (16 k-points) to 18 s (24 k-points, spin-polarised) on 16 vCPUs, summing to 37 s.", "r²SCAN+rVV10 relaxation, 4 runs (32 atoms): from 16 s (16 k-points, 6 steps) to 26 s (24 k-points, 12 steps) on 16 vCPUs, summing to 81 s.", "r²SCAN+rVV10 single point with band energies, 3 runs (32 atoms, 24 k-points): from 10 s (bands at 62 k-points) to 23 s (bands at 114 k-points) on 16 vCPUs, summing to 55 s.", "r²SCAN+rVV10+SOC single point with band energies (32 atoms, 16 k-points, bands at 14 k-points): 16 s on 16 vCPUs (AMD EPYC).", "Together these used 52 vCPU-minutes."]}}